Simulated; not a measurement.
{"fragment": "MoCp", "formula": "MoC5H5", "abbreviations": {"Cp": "cyclopentadienyl, C5H5"}, "face": "Mo(111)", "about": "Part of a network of reactions for the thermal atomic layer deposition of Mo on itself. The slab was cut from the crystal at rev-vdW-DF2's lattice (a = 3.149 Å), and is 9.7 Å thick, with its lowest 50% of atoms held. In rev-vdW-DF2 its surface energy is 8% above that of the lowest face that was tried, (110). In rev-vdW-DF2's tests of this slab with Cl, CO and an adatom, a finer k-mesh than the energies' moved an energy of adsorption by up to 0.03 eV (1.5%), a wider cell (where the site was the same) by 0.010 eV (0.6%), and more held layers by 0.06 eV (3.7%), where the percentages are of those energies' mean size.", "method": "Plane-wave PAW DFT. rev-vdW-DF2 made the structures and vibrations, from starts that learned potentials proposed, and r²SCAN+rVV10, optB88-vdW and RPBE are single points on those structures. optB88-vdW is close kin to rev-vdW-DF2, so their agreement shows little, and RPBE has no dispersion, so it binds large fragments too weakly. A star marks what is adsorbed. Each fragment is alone in its cell on a clean face, where a film that grows is crowded and rough. Energies are electronic, with no zero-point energy unless they say so. The slab is Mo84, with its lowest 42 atoms held, in a cell of 1.20 nm² by 27.5 Å, with a dipole correction. Its k-mesh is 2×2 shifted for structures and 3×3 shifted for energies, which are extrapolated from a Gaussian smearing of 0.2 eV. Each energy had a search for lower electronic states. rev-vdW-DF2's also tested for a magnet, and the other methods have spin only where it found one. Free molecules and solids were relaxed in rev-vdW-DF2 too, in cells and meshes of their own, and each method has one cutoff for them and the slab. Atoms count as bonded within 1.22 times the sum of their covalent radii plus 0.1 Å, and hollows of different stacking aren't told apart. Wavenumbers are with the slab held still, so by the reduced mass the stretch of a bond to one of its atoms is too low, by up to about half where that atom is much the lighter.", "search": "The learned potential PET-MAD relaxed 112 starts, which were made by docking it at random sites. It then tried 96 changes to the lowest. Another learned potential relaxed 144 more starts. DFT relaxed 4 of the proposed structures.", "known_errors": ["Against 9 binding energies of H, O and small molecules on Ru, Rh and Ir, derived from measurements, the mean absolute error was 0.33 eV (29% of the mean size) in rev-vdW-DF2, 0.49 (43%) in r²SCAN+rVV10, 0.33 (29%) in optB88-vdW and 0.29 (25%) in RPBE. In rev-vdW-DF2, all of them were too strong. RPBE's error is mostly that of NH₃ and two alkanes, which it binds too weakly or not at all. In rev-vdW-DF2, 7 differences between them of over 0.2 eV (0.61 on average) were 25% off, and 100% had the right sign. So rev-vdW-DF2 missed our pass mark (0.2 eV and 25%, with differences under 50% off and 85% right in sign). Trends between faces are barely tested. No measured case had a halogen, a precursor or a large ligand, or was on Mo or a compound.", "In all 26 whole reactions that were checked against tabulated enthalpies (of metal halides, carbonyls and RuO₄), all four methods put the way from the gaseous precursor to the film too far uphill, by a mean 1.6 to 1.9 eV a molecule (47% to 57% of the mean size). Their spread doesn't show this error, and how it's shared among the steps is unknown.", "A random 75 early fragments were searched again, about three times as hard and from another seed. In rev-vdW-DF2 that found a state over 0.1 eV lower (3% of a mean formation energy) in 6 of them, by at most 0.8 eV. The larger ones among them had had about 50 to 65 starts on PET-MAD, where later ones have 112."], "first_starts_that_became_something_else_on_PET-MAD": {"MoH2(cyclo[CCCHCHCH])*": 3, "MoH(cyclo[CCHCHCHCH])*": 3, "MoH* + cyclo[CCCHCHCH]* + H*": 1}, "formation_energy_eV": {"reaction": "Mo(solid) + 5 CH4(g) → Mo(Cp)* + 7.5 H2(g)", "rev-vdW-DF2": 3.32, "r²SCAN+rVV10": 3.8, "optB88-vdW": 3.34, "RPBE": 4.63, "range": "1.31 eV, 35% of their mean size (0.48 eV without RPBE)", "signs": "agree"}, "in_rev-vdW-DF2": {"bonded": "Mo to 7 Mo", "bonds_to_the_slab_Å": {"Mo1–Mo(s)": [2.57, 2.72, 2.72, 2.73, 3.08, 3.08, 3.09]}, "own_bonds_Å": {"Mo1–C2": 2.37, "Mo1–C4": 2.35, "C2–C4": 1.43, "Mo1–C6": 2.36, "C4–C6": 1.43, "Mo1–C8": 2.36, "C6–C8": 1.43, "Mo1–C10": 2.35, "C2–C10": 1.43, "C8–C10": 1.43}, "bader_charge_e": -0.09, "bader_charges_e": {"Mo1": 0.35, "C2": -0.12, "C4": -0.15, "C6": -0.14, "C8": -0.13, "C10": -0.16}, "work_function_eV": {"clean": 4.27, "with_it": 3.96}, "d_band_centre_of_the_bonded_atoms_when_clean_eV": -0.17, "largest_move_of_a_slab_atom_Å": 0.14, "wavenumbers_cm-1": "35 49 53 142 144 149 329 332 333 575 577 768 775 778 808 808 856 857 984 985 1039 1041 1092 1236 1338 1338 1397 1399 3105 3110 3134 3146 3150", "poses_and_their_eV_above_it_on_the_structures_mesh": [["Mo to 7 Mo", 0.0], ["Mo to 7 Mo; C to 2 Mo (×2); H to 1 Mo; C to 1 Mo (×2)", 0.52], ["Mo to 7 Mo; C to 2 Mo (×2); C to 1 Mo (×2)", 0.59]], "structure_Å": "Mo1 0.00 0.00 0.99; C2 0.86 0.89 3.01; H3 1.61 1.68 3.02; C4 1.11 -0.51 3.00; H5 2.09 -0.99 3.06; C6 -0.15 -1.19 3.03; H7 -0.29 -2.26 3.07; C8 -1.18 -0.20 3.03; H9 -2.25 -0.39 3.07; C10 -0.56 1.09 3.00; H11 -1.08 2.05 3.06; Mo(s) 0.00 0.00 -1.58; Mo(s) -2.54 0.49 -0.69; Mo(s) 0.84 -2.44 -0.69; Mo(s) 1.69 1.95 -0.69; Mo(s) -0.84 2.42 0.05; Mo(s) 2.51 -0.48 0.06; Mo(s) -1.68 -1.93 0.05"}, "run_times": ["a search for a fragment's poses with the learned potential PET-MAD (95 atoms): 433 s on 16 vCPUs (Intel Xeon).", "relaxations with a learned potential, and not DFT (95 atoms): 26 s on one shared H100.", "rev-vdW-DF2 relaxation of a slab, 5 runs (84 to 95 atoms): 71 to 855 s each on 16 vCPUs (AMD EPYC, Intel Xeon).", "rev-vdW-DF2 single point on a slab, with a search for lower electronic states, 3 runs (84 to 95 atoms): 73 to 663 s each on 16 vCPUs (AMD EPYC, Intel Xeon).", "r²SCAN+rVV10 single point on a slab, with a search for lower electronic states, 2 runs (84 to 95 atoms): 220 to 256 s each on 16 vCPUs (AMD EPYC).", "optB88-vdW single point on a slab, with a search for lower electronic states, 2 runs (84 to 95 atoms): 70 to 111 s each on 16 vCPUs (AMD EPYC, Intel Xeon).", "RPBE single point on a slab, with a search for lower electronic states, 2 runs (84 to 95 atoms): 67 to 80 s each on 16 vCPUs (AMD EPYC).", "rev-vdW-DF2 force constants of an adsorbate by finite differences in the DFT code, 2 runs (95 atoms): 841 to 3,400 s each on 16 vCPUs (Intel Xeon)."]}